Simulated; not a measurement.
{"series": "Crystals of M2(C7H10F6NO2)2(Me)4 (C7H10F6NO2 is COCCNCC([O-])(C(F)(F)F)C(F)(F)F; Me is [CH3-])", "what_changes": "the metal M, or the crystal's form", "about": "These values are gathered from the members' own records, and the series may have further members that aren't given here. A pair of members is compared in the methods that have both. The methods disagree on it if two put it in opposite orders, each by more than any stated margin, and it's otherwise too close to tell if one is within that margin. Signs are counted likewise. A percentage is null where the mean size is within the margin. Agreement between methods doesn't show that they're right.", "quantities": [{"quantity": "the static energy of sublimation, in kJ/mol", "methods_and_checks": ["Plane-wave PAW DFT in VASP 6.6.1, at 520 eV, without spin–orbit coupling. rev-vdW-DF2 relaxed the crystal, with its cell and in its starting symmetry unless a mode at Γ proved clearly unstable, and the free molecule. r²SCAN-D4, r²SCAN+rVV10 and, in all but the dearest crystals, PBE0-D4 are single points on those structures. The compound is taken to stay this crystal and to evaporate whole: melting, other crystal forms, the loss of a ligand and decomposition weren't calculated, so a value doesn't show that it can be sublimed. In a check against measurements, rev-vdW-DF2 met our marks for enthalpies and temperatures, but missed our mark for changes between like compounds. They're mostly halides, carbonyls, cyclopentadienyls and β-diketonates, with no amide or alkoxide. Some vibrations, single points and gases' shapes were redone after its first scores. On 69 measured crystals the enthalpy's mean error was 13% in rev-vdW-DF2, 13% in r²SCAN-D4, 19% in r²SCAN+rVV10 and 11% in PBE0-D4, with biases of +8%, +3%, +17% and +3%. Part of that is the measurements', as two of one compound differ by 13% on average, in the 39 that have several. In rev-vdW-DF2 the change between 92 like pairs was off by 14 kJ/mol (81% of its mean size), with the right sign in 40 of the 53 changes of 10 kJ/mol or more. On 29, the kelvins at which a measured pressure is reached were off by 8%, 12%, 8% and 12%, in that order of methods, and the pressures by a mean 1.0, 1.6, 1.0 and 1.7 powers of ten. For the 16 metal-organics, hypothetical packings included, log10 of the calculated pressure over the measured one averaged +1.2, +1.9, +0.1 and +2.4, and 9 M(acac)3's entropies of sublimation were 12 to 20% too high, which r²SCAN+rVV10's high enthalpies offset. Hypothetical packings were off by 24% in 25 enthalpies and 15% in 6 temperatures, in rev-vdW-DF2. The worst temperature, ZrBr4's, was off by -44%."], "members": [{"member": "Al2(C7H10F6NO2)2(Me)4 in P2_1/c, hypothetical, packed as its analogue in COD 4314280", "rev-vdW-DF2": 157.7, "r²SCAN-D4": 137.9, "r²SCAN+rVV10": 171.0, "PBE0-D4": 122.3}, {"member": "Ga2(C7H10F6NO2)2(Me)4 in P2_1/c, hypothetical, packed as its analogue in COD 4314280", "note": "The molecule's bonds changed as the crystal relaxed, so its start may be wrong. In the gas Ga–O is over 6% from the crystal's length, so the molecule's own bonding changes as it leaves.", "rev-vdW-DF2": 172.1, "r²SCAN-D4": 156.1, "r²SCAN+rVV10": 183.5, "PBE0-D4": 145.5}, {"member": "In2(C7H10F6NO2)2(Me)4 in P2_1/c, COD 4314280", "rev-vdW-DF2": 167.6, "r²SCAN-D4": 151.7, "r²SCAN+rVV10": 184.5, "PBE0-D4": 138.1}], "agreement": {"margin": 2.0, "all methods": {"on_each_member's_sign": {"agree": 3, "disagree": 0}, "on_each_pair's_order": {"agree": 2, "disagree": 0, "too_close_to_tell": 1}}, "r²SCAN-D4 against rev-vdW-DF2": {"on_each_member's_sign": {"agree": 3, "disagree": 0}, "on_each_pair's_order": {"agree": 3, "disagree": 0}, "mean_difference": -17.2, "mean_absolute_difference_as_percent_of_the_mean_size": 10.4, "mean_absolute_difference_in_changes_between_members_as_percent_of_their_mean_size": 27.1}, "r²SCAN+rVV10 against rev-vdW-DF2": {"on_each_member's_sign": {"agree": 3, "disagree": 0}, "on_each_pair's_order": {"agree": 2, "disagree": 0, "too_close_to_tell": 1}, "mean_difference": 13.9, "mean_absolute_difference_as_percent_of_the_mean_size": 8.4, "mean_absolute_difference_in_changes_between_members_as_percent_of_their_mean_size": 38.2}, "PBE0-D4 against rev-vdW-DF2": {"on_each_member's_sign": {"agree": 3, "disagree": 0}, "on_each_pair's_order": {"agree": 3, "disagree": 0}, "mean_difference": -30.5, "mean_absolute_difference_as_percent_of_the_mean_size": 18.4, "mean_absolute_difference_in_changes_between_members_as_percent_of_their_mean_size": 61.1}}}, {"quantity": "the temperature at which the crystal's vapour pressure is 133 Pa, in K", "methods_and_checks": ["Plane-wave PAW DFT in VASP 6.6.1, at 520 eV, without spin–orbit coupling. rev-vdW-DF2 relaxed the crystal, with its cell and in its starting symmetry unless a mode at Γ proved clearly unstable, and the free molecule. r²SCAN-D4, r²SCAN+rVV10 and, in all but the dearest crystals, PBE0-D4 are single points on those structures. The compound is taken to stay this crystal and to evaporate whole: melting, other crystal forms, the loss of a ligand and decomposition weren't calculated, so a value doesn't show that it can be sublimed. Every method shares rev-vdW-DF2's harmonic vibrations. The crystal has no thermal expansion or disorder, which overstates the entropy of sublimation and the pressure. The gas is ideal, with one conformer and any mirror image. Above its melting point the real pressure is the liquid's, which is lower. In a check against measurements, rev-vdW-DF2 met our marks for enthalpies and temperatures, but missed our mark for changes between like compounds. They're mostly halides, carbonyls, cyclopentadienyls and β-diketonates, with no amide or alkoxide. Some vibrations, single points and gases' shapes were redone after its first scores. On 69 measured crystals the enthalpy's mean error was 13% in rev-vdW-DF2, 13% in r²SCAN-D4, 19% in r²SCAN+rVV10 and 11% in PBE0-D4, with biases of +8%, +3%, +17% and +3%. Part of that is the measurements', as two of one compound differ by 13% on average, in the 39 that have several. In rev-vdW-DF2 the change between 92 like pairs was off by 14 kJ/mol (81% of its mean size), with the right sign in 40 of the 53 changes of 10 kJ/mol or more. On 29, the kelvins at which a measured pressure is reached were off by 8%, 12%, 8% and 12%, in that order of methods, and the pressures by a mean 1.0, 1.6, 1.0 and 1.7 powers of ten. For the 16 metal-organics, hypothetical packings included, log10 of the calculated pressure over the measured one averaged +1.2, +1.9, +0.1 and +2.4, and 9 M(acac)3's entropies of sublimation were 12 to 20% too high, which r²SCAN+rVV10's high enthalpies offset. Hypothetical packings were off by 24% in 25 enthalpies and 15% in 6 temperatures, in rev-vdW-DF2. The worst temperature, ZrBr4's, was off by -44%."], "members": [{"member": "Al2(C7H10F6NO2)2(Me)4 in P2_1/c, hypothetical, packed as its analogue in COD 4314280", "rev-vdW-DF2": 331.0, "r²SCAN-D4": 307.0, "r²SCAN+rVV10": 376.0, "PBE0-D4": 266.0}, {"member": "Ga2(C7H10F6NO2)2(Me)4 in P2_1/c, hypothetical, packed as its analogue in COD 4314280", "note": "The molecule's bonds changed as the crystal relaxed, so its start may be wrong. In the gas Ga–O is over 6% from the crystal's length, so the molecule's own bonding changes as it leaves.", "rev-vdW-DF2": 355.0, "r²SCAN-D4": 340.0, "r²SCAN+rVV10": 401.0, "PBE0-D4": 312.0}, {"member": "In2(C7H10F6NO2)2(Me)4 in P2_1/c, COD 4314280", "rev-vdW-DF2": 427.0, "r²SCAN-D4": 412.0, "r²SCAN+rVV10": 482.0, "PBE0-D4": 377.0}], "agreement": {"margin": 5.0, "all methods": {"on_each_member's_sign": {"agree": 3, "disagree": 0}, "on_each_pair's_order": {"agree": 3, "disagree": 0}}, "r²SCAN-D4 against rev-vdW-DF2": {"on_each_member's_sign": {"agree": 3, "disagree": 0}, "on_each_pair's_order": {"agree": 3, "disagree": 0}, "mean_difference": -18.0, "mean_absolute_difference_as_percent_of_the_mean_size": 4.9, "mean_absolute_difference_in_changes_between_members_as_percent_of_their_mean_size": 9.4}, "r²SCAN+rVV10 against rev-vdW-DF2": {"on_each_member's_sign": {"agree": 3, "disagree": 0}, "on_each_pair's_order": {"agree": 3, "disagree": 0}, "mean_difference": 48.7, "mean_absolute_difference_as_percent_of_the_mean_size": 13.1, "mean_absolute_difference_in_changes_between_members_as_percent_of_their_mean_size": 10.4}, "PBE0-D4 against rev-vdW-DF2": {"on_each_member's_sign": {"agree": 3, "disagree": 0}, "on_each_pair's_order": {"agree": 3, "disagree": 0}, "mean_difference": -52.7, "mean_absolute_difference_as_percent_of_the_mean_size": 14.2, "mean_absolute_difference_in_changes_between_members_as_percent_of_their_mean_size": 22.9}}}]}